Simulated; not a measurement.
{"formula": "Ag3Bi3ZrS8", "space_group": "R-3m", "property": "lattice thermal conductivity", "of": {"temperature_K": 300}, "method": {"name": "harmonic phonons by finite displacements in r²SCAN", "program": "Our DFT code for the forces and phonopy 4.13 for the interpolation, with our own scripts for the force constants and sums", "known_error": "In our tests of r²SCAN, 11 of 136 crystals with a measured structure had an imaginary mode, and in 7 crystals whose lowest mode was at 20i to 73i cm⁻¹, VASP's lay within 9 cm⁻¹ of it."}, "notes": ["Wavevectors q are in the reciprocal axes of the conventional cell.", "The vibrations are calculated without spin–orbit coupling, which can shift them with such heavy atoms.", "The remaining notes are on the crystal's structure and ground state.", "r²SCAN puts Cu's and Ag's filled d levels too high, so such a compound's gap is typically 0.6 to 1.1 eV too narrow, and can close.", "With spin–orbit coupling a gap in r²SCAN is usually too narrow, so it needn't be nearer the real one than the gap without."], "values": {"conductivity_W_per_m_K": null}, "structure": {"cell": {"a": 7.983, "c": 18.95}, "sites": [["Ag", "9d", 0.5, 0, 0.5], ["Bi", "9e", 0.5, 0, 0], ["Zr", "3a", 0, 0, 0], ["S", "6c", 0, 0, 0.2462], ["S", "18h", 0.1545, 0.8455, 0.0785]], "relaxed_in": "r²SCAN", "starting_structure": "a calculated one from the Alexandria database"}, "ground_state": {"method": "r²SCAN", "program": "our DFT code", "energy_above_hull_meV_per_atom": 24, "magnetic_order": "none"}, "notes_on_the_results": {"notes": ["No conductivity was calculated, since the Boltzmann equation needs every phonon to be real.", "There are imaginary modes at 1 of the 4 wavevectors that were calculated. The lowest calculated mode is 11i cm⁻¹ at q = (0, 0, 3/2). It has 60% of its kinetic energy on S, 30% on Bi and 11% on Zr, and moves the atoms mostly perpendicular to c. S moves furthest. So the crystal would probably distort at 0 K, unless zero-point motion prevents it. Heat can make such a structure stable, which harmonic phonons can't show."]}, "run_times": {"this_property": ["Our DFT code, r²SCAN single point (15 atoms, 4×4×4 k-mesh): 14 s on 4 vCPUs (AMD EPYC).", "Our DFT code, r²SCAN single point, 49 runs: from 10 s (15 atoms, 4×4×4 k-mesh) to 29 s (30 atoms, 32 k-points) on 16 vCPUs (AMD EPYC), summing to 18 min.", "Our DFT code, r²SCAN DFPT permittivity and Born charges with their ground state (15 atoms, 50 k-points, 5×5×5 k-mesh for the density and further k-points of its own for the field's response): 77 s on 16 vCPUs (AMD EPYC).", "phonopy, phonon spectrum and thermal properties from given force constants (15 atoms): 2 s on 4 vCPUs (AMD EPYC).", "phonopy, phonon density of states from given force constants (15 atoms): 2 s on 4 vCPUs (AMD EPYC).", "Together these used 5.1 vCPU-hours."]}}